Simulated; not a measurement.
{"formula": "BaLaAg10", "space_group": "Pmmm", "property": "Bader charges", "method": {"name": "r²SCAN, with Bader's analysis of the density", "program": "our DFT code", "known_error": "In our tests on over 100 crystals, our DFT code's and VASP's mean charges of an element differed by 0.01 e in the median, and by about 0.3 e at most, in perchlorates, where our DFT code's match a calculation with all the electrons."}, "notes": ["Sites are numbered by element in the order of the structure's list, and are given only where an element's atoms differ by 0.05 e or more.", "A Bader charge is not an oxidation state: in a salt it's usually smaller, and in an alloy it also counts how the atoms share the space.", "Our own script averages the atoms' charges, and gives any maximum of the density on a bond between two like atoms of a non-metal or metalloid to those atoms.", "Electrons between the atoms, as in an electride, count as an atom's unless the density has a maximum there."], "values": {"mean_charges_e": {"Ba": 1.29, "La": 1.59, "Ag": -0.29}, "charges_of_unlike_sites_e": {"Ag1": -0.25, "Ag2": -0.27, "Ag3": -0.33, "Ag4": -0.32, "Ag5": -0.27}, "mean_basin_volumes_Å3": {"Ba": 27.2, "La": 24.5, "Ag": 21.2}}, "structure": {"cell": {"a": 4.611, "b": 5.755, "c": 9.932}, "sites": [["Ba", "1a", 0, 0, 0], ["La", "1g", 0, 0.5, 0.5], ["Ag", "1d", 0.5, 0, 0.5], ["Ag", "1f", 0.5, 0.5, 0], ["Ag", "2q", 0, 0, 0.3392], ["Ag", "2r", 0, 0.5, 0.1735], ["Ag", "4v", 0.5, 0.2562, 0.259]], "relaxed_in": "r²SCAN", "starting_structure": "a calculated one from the Alexandria database"}, "ground_state": {"method": "r²SCAN", "program": "our DFT code", "energy_above_hull_meV_per_atom": 21, "magnetic_order": "none"}, "run_times": {"this_property": ["Our DFT code, r²SCAN single point with Bader charges (12 atoms, 336 k-points): 11 s on 16 vCPUs (AMD EPYC)."]}}